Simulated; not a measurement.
{"material": "amorphous SiO₂/largely crystalline HfO₂ with an oxide layer of 50% Ca and 50% Nb, at 3.6×10¹⁴ cations/cm²", "family": "thinner and thicker dipole layers between amorphous silica and largely crystalline hafnia", "design": {"dopant": "Ca", "codopant": "Nb", "share": 50, "cations": 4}, "added_cations_1e14_per_cm2": {"Ca": 1.81, "Nb": 1.81}, "method": "Learned potentials made this structure. NEP89 quenched the two films, and PET-MAD relaxed them, and then, with every mass set to 25 u, melted the middle of the stack at 5000 K, held it at 3200 K for 4.5 ps, cooled it to 1400 K in 9 ps and then to 100 K, and relaxed it. r²SCAN at 500 eV (PAW, Γ point, dipole correction) then relaxed it for up to 12 steps, towards 0.12 eV/Å. Atoms tagged 0 stayed where the potentials put them, and those tagged 2 moved as one body. The undoped stacks' and crystalline oxides' values were calculated beforehand in the DFT code, with the same PAW files. A threshold shift is the vacuum step of a blank, which is the same stack with a layer of HfO₂, less this stack's. The blank's layer has as many cations as this one. What HSE06 adds to the blank is taken from a blank with eight. No cell was tested for whether bonds still join the silica to the hafnia.", "check_against_measurements": "At this dose the method failed its check. With La, Al and Y, mean shifts from the blank were 0.165 V off, where predicting no shift gives 0.166, though the three came out in the measured order. From the stack with no layer, which wasn't the check's zero, they were 0.05 V off. The measured values were interpolated or scaled from other doses, and the other elements and quantities are unchecked at this one. No measured shift was compared for Ca. No measured shift was compared for Nb.", "limits": "There is no silicon channel, gate metal or fixed charge, and the layer was put at the interface by hand. The potentials have no explicit long-range electrostatics. PET-MAD's energies favour large dipoles more than r²SCAN's do, so it probably exaggerates differences between layers. The slab's free faces can set its gap. The melt's height is fixed by an assumed volume for each oxide, which the added thickness mostly repeats.", "note": "This is one small glass. Its step scatters from glass to glass by 0.6 to 1.2 V, depending on the layer, so only the mean of many is a prediction. A state's shares are as the DFT code divides it among the atoms, and another division would give other shares.", "zero_of_the_shifts": "The blank only adds HfO₂ to HfO₂, which should shift nothing, yet its vacuum step lies 0.21 ± 0.05 V from that of the stack with no layer, for an unknown cause. So the zero of these shifts is unsure by about that much, and those from the blank were mostly more negative than the measured ones.", "threshold_shift_of_all_cells_V": {"mean": -0.224, "standard_error": 0.067, "cells": 128, "mean_from_the_stack_with_no_layer": -0.011}, "r2SCAN": {"vacuum_step_hafnia_less_silica_eV": -0.688, "slab_gap_eV": 3.178, "highest_filled_state_shares": {"O": 0.94, "Si": 0.0, "Hf": 0.06, "Nb": 0.0, "Ca": 0.0}, "lowest_empty_state_shares": {"O": 0.32, "Si": 0.02, "Hf": 0.0, "Nb": 0.65, "Ca": 0.0}, "threshold_shift_V": -0.703, "largest_force_left_eV_per_angstrom": 0.529, "dopants": {"Ca": {"effective_coordination_number": 5.46, "oxygen_bond_angstrom": 2.41, "share_of_its_oxygens_on_Si": 0.77, "share_of_its_oxygens_on_Hf": 0.38}, "Nb": {"effective_coordination_number": 4.18, "oxygen_bond_angstrom": 1.887, "share_of_its_oxygens_on_Si": 0.62, "share_of_its_oxygens_on_Hf": 0.12}}, "Si_O_Si_bridges": 41, "oxygens_on_one_Si": 14, "O_O_bonds": 0}, "structure_from_the_learned_potentials": {"cell_angstrom": [10.5, 10.5, 28.0], "elements": "O O O O O O O O O O Si O O Si O Si O Si Si Si O O Si O Si Si O O O O O O O O O Si Si Si Si O O O O Si Si Si Si O O O O O O Si O Si Si Si O Si Si O O O Si O O O O O O O O O Hf O O Hf O O O O Hf Hf O Hf Hf O O O O O O O Hf Hf Hf O O O Hf O O O O Hf O O O O O Hf Hf O O O O Hf O O O Hf Hf O O Hf Hf O O O Hf O Hf O O Hf Hf O Hf O Hf O O O Nb O O Nb Ca O O O O Ca O", "tags": "11111101011001100110110011000111111010000000110010101101010001010100000021221212222211112112111112211221111222121222221121212211222221111121221111111111111", "positions_angstrom": [[10.368, 4.02, 13.72], [1.56, 7.725, 14.253], [9.278, 9.701, 10.829], [1.084, 0.424, 10.242], [9.857, 4.892, 11.184], [8.499, 2.901, 12.291], [4.453, 9.65, 6.841], [0.064, 9.639, 14.638], [8.537, 1.467, 6.393], [8.675, 7.118, 10.616], [2.621, 6.501, 14.227], [7.376, 3.233, 5.08], [0.946, 4.693, 7.082], [3.642, 1.394, 15.07], [5.693, 0.165, 10.656], [6.876, 3.673, 9.003], [5.668, 2.308, 6.605], [3.887, 2.623, 12.081], [1.495, 2.029, 10.371], [7.638, 4.477, 6.121], [7.525, 4.725, 10.04], [7.008, 2.104, 9.444], [7.037, 1.801, 5.865], [3.736, 7.984, 8.9], [0.942, 0.262, 15.415], [10.243, 10.222, 9.628], [4.227, 7.091, 6.494], [0.634, 2.072, 6.673], [2.06, 8.692, 6.975], [10.143, 7.992, 12.702], [3.58, 6.736, 15.473], [3.165, 6.746, 12.691], [4.898, 1.018, 16.037], [0.511, 2.63, 11.487], [7.639, 8.528, 12.578], [10.15, 5.696, 7.105], [8.941, 8.31, 11.66], [1.544, 3.213, 7.411], [5.978, 0.838, 9.252], [6.539, 0.26, 5.488], [0.088, 8.867, 8.807], [5.784, 6.479, 8.47], [7.687, 3.846, 7.619], [4.573, 2.698, 7.731], [4.153, 5.526, 12.113], [4.91, 7.124, 9.678], [0.469, 8.68, 7.225], [9.09, 5.178, 5.98], [5.72, 8.073, 10.69], [5.279, 3.87, 8.645], [5.336, 5.332, 13.136], [10.352, 9.984, 6.449], [2.971, 1.809, 11.031], [10.463, 8.04, 14.32], [9.738, 0.863, 8.58], [9.962, 3.639, 12.23], [5.798, 6.813, 6.863], [8.905, 5.607, 10.096], [4.536, 1.378, 8.687], [9.944, 0.983, 6.979], [3.575, 8.362, 7.311], [4.324, 5.909, 10.547], [6.461, 5.6, 6.034], [2.546, 0.123, 14.959], [6.073, 9.755, 6.704], [3.282, 4.112, 12.09], [9.519, 5.755, 8.599], [6.605, 8.215, 6.552], [3.15, 3.108, 7.07], [6.627, 10.364, 8.12], [1.504, 2.949, 8.999], [10.481, 7.232, 6.708], [4.572, 1.502, 21.103], [1.19, 5.282, 17.01], [1.069, 8.223, 22.493], [1.067, 9.477, 20.909], [8.123, 0.131, 17.271], [6.318, 5.638, 21.392], [6.041, 2.871, 18.536], [1.072, 6.751, 21.105], [6.318, 4.264, 22.862], [8.065, 9.479, 20.91], [9.819, 5.64, 21.392], [4.571, 2.971, 22.494], [8.006, 5.418, 17.281], [1.061, 4.026, 18.726], [9.732, 1.476, 17.74], [9.841, 5.404, 19.106], [8.068, 6.754, 21.102], [0.48, 2.924, 17.1], [2.774, 2.934, 18.706], [1.072, 4.226, 20.913], [6.364, 8.11, 19.265], [6.118, 0.16, 18.934], [2.867, 6.7, 17.459], [1.159, 9.276, 18.729], [1.075, 3.609, 15.289], [2.821, 1.824, 22.92], [2.818, 4.265, 22.871], [9.838, 8.151, 18.88], [8.072, 4.053, 18.735], [9.814, 1.825, 22.92], [2.821, 7.075, 22.92], [6.374, 5.349, 19.323], [6.816, 0.538, 13.052], [6.336, 6.702, 17.804], [6.45, 2.952, 14.647], [6.318, 9.515, 22.868], [8.069, 1.507, 21.094], [4.569, 6.754, 21.101], [2.866, 0.008, 19.201], [9.816, 0.389, 21.393], [4.38, 3.988, 18.861], [6.318, 7.073, 22.919], [9.819, 7.075, 22.918], [4.575, 9.478, 20.907], [4.566, 4.226, 20.911], [2.818, 0.389, 21.392], [2.807, 8.036, 19.056], [9.859, 0.125, 19.273], [1.068, 1.502, 21.109], [4.485, 9.223, 18.9], [4.57, 8.223, 22.492], [9.761, 2.849, 19.222], [2.819, 9.516, 22.861], [8.069, 2.973, 22.489], [6.472, 1.363, 17.295], [8.114, 2.614, 17.221], [8.069, 4.231, 20.907], [6.324, 1.822, 22.917], [8.068, 8.224, 22.493], [9.817, 4.267, 22.864], [6.321, 0.386, 21.392], [2.775, 5.442, 19.206], [2.23, 4.974, 14.372], [9.768, 6.748, 17.365], [8.085, 9.224, 18.767], [7.936, 7.869, 17.268], [1.069, 2.975, 22.497], [2.966, 2.764, 15.589], [2.82, 5.637, 21.397], [9.814, 9.516, 22.865], [1.167, 7.845, 17.209], [4.689, 5.254, 17.31], [6.832, 2.372, 12.993], [9.712, 7.09, 15.323], [4.592, 9.253, 13.062], [6.044, 9.432, 12.054], [4.687, 4.526, 15.093], [0.755, 0.094, 17.039], [3.952, 1.736, 13.475], [5.462, 2.745, 11.708], [4.692, 7.913, 17.382], [2.469, 9.287, 12.808], [0.441, 1.677, 14.899]]}, "structure_after_r2SCAN": {"cell_angstrom": [10.5, 10.5, 28.0], "elements": "O O O O O O O O O O Si O O Si O Si O Si Si Si O O Si O Si Si O O O O O O O O O Si Si Si Si O O O O Si Si Si Si O O O O O O Si O Si Si Si O Si Si O O O Si O O O O O O O O O Hf O O Hf O O O O Hf Hf O Hf Hf O O O O O O O Hf Hf Hf O O O Hf O O O O Hf O O O O O Hf Hf O O O O Hf O O O Hf Hf O O Hf Hf O O O Hf O Hf O O Hf Hf O Hf O Hf O O O Nb O O Nb Ca O O O O Ca O", "tags": "11111101011001100110110011000111111010000000110010101101010001010100000021221212222211112112111112211221111222121222221121212211222221111121221111111111111", "positions_angstrom": [[10.461, 4.396, 13.643], [1.743, 8.02, 13.571], [8.996, 9.763, 10.658], [0.914, 0.455, 10.362], [9.805, 5.051, 11.175], [8.386, 3.197, 12.503], [4.453, 9.65, 6.841], [0.338, 9.99, 14.189], [8.537, 1.467, 6.393], [8.475, 7.182, 10.53], [2.851, 6.873, 13.929], [7.376, 3.233, 5.08], [0.946, 4.693, 7.082], [3.676, 1.651, 15.114], [5.615, 0.156, 10.624], [6.876, 3.673, 9.003], [5.668, 2.308, 6.605], [3.85, 2.618, 12.023], [1.33, 2.072, 10.395], [7.638, 4.477, 6.121], [7.504, 4.731, 10.034], [7.018, 2.098, 9.434], [7.037, 1.801, 5.865], [3.736, 7.984, 8.9], [0.932, 0.634, 15.206], [10.155, 10.208, 9.622], [4.227, 7.091, 6.494], [0.634, 2.072, 6.673], [2.06, 8.692, 6.975], [10.094, 8.18, 12.422], [3.62, 7.297, 15.242], [3.81, 6.75, 12.61], [4.807, 1.167, 16.163], [0.338, 2.748, 11.46], [7.549, 8.622, 12.583], [10.15, 5.696, 7.105], [8.768, 8.393, 11.549], [1.544, 3.213, 7.411], [5.978, 0.838, 9.252], [6.539, 0.26, 5.488], [0.088, 8.867, 8.807], [5.784, 6.479, 8.47], [7.687, 3.846, 7.619], [4.573, 2.698, 7.731], [4.415, 5.354, 12.014], [4.917, 7.125, 9.687], [0.469, 8.68, 7.225], [9.09, 5.178, 5.98], [5.642, 8.1, 10.747], [5.279, 3.87, 8.645], [5.62, 4.795, 12.956], [10.352, 9.984, 6.449], [2.773, 1.776, 11.14], [10.673, 8.361, 13.929], [9.738, 0.863, 8.58], [9.894, 3.845, 12.261], [5.798, 6.813, 6.863], [8.835, 5.678, 10.065], [4.536, 1.378, 8.687], [9.944, 0.983, 6.979], [3.575, 8.362, 7.311], [4.518, 5.761, 10.454], [6.461, 5.6, 6.034], [2.567, 0.422, 15.065], [6.073, 9.755, 6.704], [3.292, 4.119, 12.01], [9.519, 5.755, 8.599], [6.605, 8.215, 6.552], [3.15, 3.108, 7.07], [6.627, 10.364, 8.12], [1.504, 2.949, 8.999], [10.481, 7.232, 6.708], [4.556, 2.199, 20.8], [1.404, 5.669, 16.682], [1.054, 8.92, 22.189], [1.051, 10.174, 20.606], [8.122, 0.792, 16.932], [6.302, 6.335, 21.089], [6.062, 3.558, 18.121], [1.056, 7.448, 20.802], [6.302, 4.96, 22.559], [8.05, 10.176, 20.606], [9.803, 6.337, 21.089], [4.555, 3.668, 22.191], [7.948, 6.092, 16.963], [1.126, 4.604, 18.455], [9.728, 2.108, 17.489], [9.85, 6.07, 18.738], [8.053, 7.451, 20.799], [0.727, 3.283, 16.91], [2.841, 3.561, 18.541], [1.056, 4.922, 20.609], [6.334, 8.802, 18.956], [6.218, 0.863, 18.717], [2.899, 7.319, 17.204], [1.143, 9.839, 18.489], [1.256, 4.046, 15.139], [2.805, 2.521, 22.617], [2.803, 4.962, 22.568], [9.777, 8.824, 18.627], [8.083, 4.731, 18.42], [9.799, 2.522, 22.616], [2.805, 7.772, 22.617], [6.367, 6.023, 19.028], [6.736, 0.842, 12.932], [6.3, 7.402, 17.524], [6.314, 2.939, 14.874], [6.303, 10.212, 22.564], [8.054, 2.204, 20.791], [4.554, 7.45, 20.798], [2.796, 0.686, 18.878], [9.801, 1.086, 21.09], [4.426, 4.638, 18.618], [6.302, 7.769, 22.616], [9.803, 7.772, 22.615], [4.559, 10.175, 20.604], [4.55, 4.923, 20.608], [2.803, 1.086, 21.089], [2.854, 8.723, 18.759], [9.793, 0.798, 19.01], [1.052, 2.198, 20.806], [4.48, 10.029, 18.524], [4.555, 8.92, 22.189], [9.776, 3.543, 18.918], [2.804, 10.213, 22.558], [8.053, 3.67, 22.185], [6.542, 2.041, 16.894], [8.212, 3.311, 16.911], [8.053, 4.928, 20.603], [6.308, 2.519, 22.614], [8.052, 8.92, 22.19], [9.802, 4.963, 22.56], [6.306, 1.083, 21.088], [2.784, 6.095, 18.927], [2.46, 5.337, 14.185], [9.67, 7.434, 17.11], [8.031, 9.935, 18.484], [7.916, 8.562, 16.953], [1.053, 3.672, 22.193], [3.155, 3.135, 15.442], [2.804, 6.334, 21.094], [9.798, 10.213, 22.562], [1.135, 8.33, 17.011], [4.698, 5.901, 17.062], [6.651, 2.666, 13.034], [9.938, 7.558, 15.064], [4.491, 9.419, 13.062], [5.947, 9.525, 12.072], [4.723, 4.862, 15.059], [0.518, 0.481, 16.76], [3.926, 1.761, 13.44], [5.376, 2.632, 11.528], [4.672, 8.586, 17.09], [2.482, 10.226, 12.716], [0.612, 2.068, 14.617]]}, "run_times": ["melt and quench of 2 cells with the learned potential PET-MAD, 64 runs (155 atoms): 2,238 to 5,243 s each on 4 vCPUs (AMD EPYC, Intel Xeon).", "r²SCAN relaxation, 128 runs (155 atoms): 98 to 640 s each on 16 vCPUs (AMD EPYC, Intel Xeon).", "HSE06 single point, 4 runs (155 atoms): 400 to 647 s each on 16 vCPUs (AMD EPYC)."]}